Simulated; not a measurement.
{"formula": "C6H18Cl2N18NiO4", "space_group": "P3", "property": "effective masses", "method": {"name": "r²SCAN+rVV10 without spin–orbit coupling or phonons, as the bare bands' conductivity masses, averaged over each edge's carriers at 300 K", "program": "The DFT code and BoltzTraP2 26.3.1"}, "notes": ["A carrier's mass is the harmonic mean over directions.", "The distance to the next band is the least at one k-point, among the states within 0.1 eV of the edge.", "A density-of-states mass is that of one band with both spins which would hold as many carriers.", "The moments are held in their order, which a real crystal may have lost at 300 K. Another order, even of nearly the same energy, can halve or double a heavy mass.", "Values are capped at 50 mₑ. A heavier mass is only rough, and the interpolation's noise can make it far too light.", "Coordinates of k are in the reciprocal axes of the conventional cell.", "The remaining notes are on the crystal's structure and ground state.", "Without a U, the gap in r²SCAN+rVV10 of a compound with moments on an open d shell can be several times too narrow.", "r²SCAN+rVV10 can choose the wrong magnetic order, or give one to a crystal that really has none."], "caution": "Some of these results are doubtful; see the notes after them.", "structure": {"cell": {"a": 9.155, "c": 6.107}, "sites": [["Ni", "1a", 0, 0, 0.0034], ["C", "3d", 0.0658, 0.3927, 0.4091], ["C", "3d", 0.3123, 0.0238, 0.0853], ["O", "1b", "1/3", "2/3", 0.1273], ["O", "3d", 0.1845, 0.6677, 0.8106], ["N", "3d", 0.0435, 0.2055, 0.1766], ["N", "3d", 0.0993, 0.2709, 0.3846], ["N", "3d", 0.2246, 0.1303, 0.8039], ["N", "3d", 0.3455, 0.0875, 0.8803], ["N", "3d", 0.4206, 0.0134, 0.2267], ["N", "3d", 0.4815, 0.4087, 0.1865], ["H", "3d", 0.0281, 0.6377, 0.193], ["H", "3d", 0.0939, 0.4731, 0.5505], ["H", "3d", 0.2005, 0.0956, 0.6433], ["H", "3d", 0.2742, 0.258, 0.8126], ["H", "3d", 0.4679, 0.1688, 0.8374], ["H", "3d", 0.4968, 0.345, 0.3139], ["Cl", "1b", "1/3", "2/3", 0.8904], ["Cl", "1c", "2/3", "1/3", 0.5969]], "relaxed_in": "r²SCAN+rVV10", "starting_structure": "a measured one from the Crystallography Open Database"}, "values": {"electron_mass_mₑ": "over 50", "electron_masses_by_direction_mₑ": {"in the ab plane": "over 50", "along c": "over 50"}, "electron_density_of_states_mass_mₑ": 20, "effective_density_of_conduction_states_at_300_K_per_cm3": 2.3e+21, "conduction_bottom_at": "near k = (0.67, −0.33, 0.24)", "distance_to_the_next_conduction_band_of_its_spin_eV": 0.0, "distance_to_the_conduction_bottom_of_the_other_spin_eV": 0.94, "hole_mass_mₑ": "over 50", "hole_masses_by_direction_mₑ": {"in the ab plane": "over 50", "along c": 22}, "hole_density_of_states_mass_mₑ": 16, "effective_density_of_valence_states_at_300_K_per_cm3": 1.7e+21, "valence_top_at": "Γ", "distance_to_the_next_valence_band_of_its_spin_eV": 0.0, "distance_to_the_valence_top_of_the_other_spin_eV": 0.1}, "ground_state": {"method": "r²SCAN+rVV10", "program": "dft", "energy_above_hull_meV_per_atom": 424, "magnetic_order": "ferromagnetic", "kind_of_order_is_decided_in_this_method": false}, "notes_on_the_results": {"notes": ["Electrons, whose edge lies at a point near k = (0.67, −0.33, 0.24): 1000 mₑ in the ab plane and 61 along c, with a harmonic mean of 160. Their density-of-states mass, that of one band with both spins which would hold as many carriers as all their valleys do, is 20.2 mₑ. At the edge's own wavevector, the next band of its spin lies 0.03 eV higher. Among the states within 0.1 eV of the edge, that vertical distance falls to zero. The other spin's edge lies about 0.94 eV higher.", "Holes, whose edge lies at Γ: 260 mₑ in the ab plane and 21.7 along c, with a harmonic mean of 56. Their density-of-states mass, that of one band with both spins which would hold as many carriers as all their valleys do, is 16.3 mₑ. Two bands of one spin meet at the edge, to within 5 meV. The other spin's edge lies about 0.10 eV lower.", "HSE06 puts the conduction bottom near k = (0.51, −0.13, 0.27), so the electrons' masses may differ from these.", "HSE06 puts the valence top at M, so the holes' masses may differ from these.", "The remaining notes are on the crystal's structure and ground state.", "The magnetic order is undecided, since the lowest states are too close to rank with confidence."], "on_the_method": {"known_error": "We have no test on magnets or on crystals of molecules or on bands as narrow as its electrons' and holes', whose masses depend strongly on the functional, and whose real carriers often hop as small polarons."}}, "run_times": {"this_property": ["r²SCAN+rVV10 single point with band energies, 5 runs (49 atoms, 96 k-points, spin-polarised): from 21 s (bands at 30 k-points) to 6.3 min (bands at 320 k-points) on 16 vCPUs, summing to 10 min.", "BoltzTraP2, band interpolation and Boltzmann transport (49 atoms, 10 bands, 60 irreducible k-points): 4 s on 4 vCPUs (AMD EPYC).", "Together these used 2.7 vCPU-hours."]}}